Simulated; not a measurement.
{"series": "Cr on Si's site in different crystals, at a charge of 0, as a scatterer of heat", "what_changes": "the host, in order of its own conductivity", "about": "These values are gathered from the members' own records, and the series may have further members that aren't given here. A pair of members is compared in the methods that have both. The methods disagree on it if two put it in opposite orders, each by more than any stated margin, and it's otherwise too close to tell if one is within that margin. Signs are counted likewise. A percentage is null where the mean size is within the margin. Agreement between methods doesn't show that they're right.", "quantities": [{"quantity": "the thermal resistivity that 1e20 defects per cm³ add at 300 K, in m K/kW", "methods_and_checks": ["Each value is from VASP's force constants in that method, our T-matrix for one defect, and phono3py's Boltzmann equation, with our own sum over the three lowest branches. HSE06 and PBEsol take part of their force constants from r²SCAN, so the three aren't independent. Scattering by free carriers is left out, and for dopants that give them the measured added resistivity is typically four times r²SCAN's. For other impurities r²SCAN's is typically off by a factor of 1.6, either way. Both missed our pass mark of 1.5. Defects nearly always lower the conductivity, so the tally of signs says little here."], "members": [{"member": "ordered SiGe", "r²SCAN": 11.4, "HSE06": 12.7, "PBEsol": 12.1}, {"member": "Si", "r²SCAN": 6.25, "HSE06": 6.73, "PBEsol": 7.07}, {"member": "β-Si3N4", "note": "Our conductivity of pure β-Si3N4 is 1.5 to 2 times the measured one.", "r²SCAN": 4.34, "HSE06": 4.16, "PBEsol": 5.21}, {"member": "4H-SiC", "note": "It's at 2b (0.3333, 0.6667, 0.25).", "r²SCAN": 1.85, "HSE06": 1.8, "PBEsol": 2.01}, {"member": "3C-SiC", "r²SCAN": 1.72, "HSE06": 1.7, "PBEsol": 1.93}], "agreement": {"all methods": {"on_each_member's_sign": {"agree": 5, "disagree": 0}, "on_each_pair's_order": {"agree": 10, "disagree": 0}}, "HSE06 against r²SCAN": {"on_each_member's_sign": {"agree": 5, "disagree": 0}, "on_each_pair's_order": {"agree": 10, "disagree": 0}, "mean_difference": 0.306, "mean_absolute_difference_as_percent_of_the_mean_size": 7.9, "mean_absolute_difference_in_changes_between_members_as_percent_of_their_mean_size": 14.7}, "PBEsol against r²SCAN": {"on_each_member's_sign": {"agree": 5, "disagree": 0}, "on_each_pair's_order": {"agree": 10, "disagree": 0}, "mean_difference": 0.552, "mean_absolute_difference_as_percent_of_the_mean_size": 10.8, "mean_absolute_difference_in_changes_between_members_as_percent_of_their_mean_size": 8.5}}}, {"quantity": "the fall in the conductivity, as a mean over directions, at 300 K with 1e20 defects per cm³, in per cent", "methods_and_checks": ["Each value is from VASP's force constants in that method, our T-matrix for one defect, and phono3py's Boltzmann equation, with our own sum over the three lowest branches. HSE06 and PBEsol take part of their force constants from r²SCAN, so the three aren't independent. Scattering by free carriers is left out, and for dopants that give them the measured added resistivity is typically four times r²SCAN's. For other impurities r²SCAN's is typically off by a factor of 1.6, either way. Both missed our pass mark of 1.5. Defects nearly always lower the conductivity, so the tally of signs says little here."], "members": [{"member": "ordered SiGe", "r²SCAN": 59.2, "HSE06": 62.8, "PBEsol": 56.5}, {"member": "Si", "r²SCAN": 49.8, "HSE06": 53.0, "PBEsol": 47.4}, {"member": "β-Si3N4", "note": "Our conductivity of pure β-Si3N4 is 1.5 to 2 times the measured one.", "r²SCAN": 47.5, "HSE06": 46.3, "PBEsol": 46.2}, {"member": "4H-SiC", "note": "It's at 2b (0.3333, 0.6667, 0.25).", "r²SCAN": 43.2, "HSE06": 44.9, "PBEsol": 45.5}, {"member": "3C-SiC", "r²SCAN": 45.1, "HSE06": 46.8, "PBEsol": 47.2}], "agreement": {"margin": 1.0, "all methods": {"on_each_member's_sign": {"agree": 5, "disagree": 0}, "on_each_pair's_order": {"agree": 7, "disagree": 0, "too_close_to_tell": 3}}, "HSE06 against r²SCAN": {"on_each_member's_sign": {"agree": 5, "disagree": 0}, "on_each_pair's_order": {"agree": 9, "disagree": 0, "too_close_to_tell": 1}, "mean_difference": 1.8, "mean_absolute_difference_as_percent_of_the_mean_size": 4.7, "mean_absolute_difference_in_changes_between_members_as_percent_of_their_mean_size": 30.2}, "PBEsol against r²SCAN": {"on_each_member's_sign": {"agree": 5, "disagree": 0}, "on_each_pair's_order": {"agree": 7, "disagree": 0, "too_close_to_tell": 3}, "mean_difference": -0.4, "mean_absolute_difference_as_percent_of_the_mean_size": 4.4, "mean_absolute_difference_in_changes_between_members_as_percent_of_their_mean_size": 39.5}}}, {"quantity": "the guest's mean stiffness against being moved alone, as a change in per cent from that of the atom that it replaces", "methods_and_checks": ["Each value is from VASP's force constants in that method, our T-matrix for one defect, and phono3py's Boltzmann equation, with our own sum over the three lowest branches. HSE06 and PBEsol take part of their force constants from r²SCAN, so the three aren't independent. Scattering by free carriers is left out, and for dopants that give them the measured added resistivity is typically four times r²SCAN's. For other impurities r²SCAN's is typically off by a factor of 1.6, either way. Both missed our pass mark of 1.5."], "members": [{"member": "ordered SiGe", "r²SCAN": -19.0, "HSE06": -29.0, "PBEsol": -12.0}, {"member": "Si", "r²SCAN": -21.0, "HSE06": -31.0, "PBEsol": -16.0}, {"member": "β-Si3N4", "note": "Our conductivity of pure β-Si3N4 is 1.5 to 2 times the measured one.", "r²SCAN": -16.0, "HSE06": -15.0, "PBEsol": -16.0}, {"member": "4H-SiC", "note": "It's at 2b (0.3333, 0.6667, 0.25).", "r²SCAN": -16.0, "HSE06": -16.0, "PBEsol": -17.0}, {"member": "3C-SiC", "r²SCAN": -17.0, "HSE06": -17.0, "PBEsol": -19.0}], "agreement": {"margin": 2.0, "all methods": {"on_each_member's_sign": {"agree": 5, "disagree": 0}, "on_each_pair's_order": {"agree": 0, "disagree": 4, "too_close_to_tell": 6}}, "HSE06 against r²SCAN": {"on_each_member's_sign": {"agree": 5, "disagree": 0}, "on_each_pair's_order": {"agree": 5, "disagree": 0, "too_close_to_tell": 5}, "mean_difference": -3.8, "mean_absolute_difference_as_percent_of_the_mean_size": 23.6, "mean_absolute_difference_in_changes_between_members_as_percent_of_their_mean_size": 246.2}, "PBEsol against r²SCAN": {"on_each_member's_sign": {"agree": 5, "disagree": 0}, "on_each_pair's_order": {"agree": 0, "disagree": 3, "too_close_to_tell": 7}, "mean_difference": 1.8, "mean_absolute_difference_as_percent_of_the_mean_size": 16.9, "mean_absolute_difference_in_changes_between_members_as_percent_of_their_mean_size": 184.6}}}]}